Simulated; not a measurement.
{"formula": "KMoF4", "space_group": "P-1", "property": "effective masses", "method": {"name": "r²SCAN+U without spin–orbit coupling or phonons, as the bare bands' conductivity masses, averaged over each edge's carriers at 300 K", "program": "The DFT code and BoltzTraP2 26.3.1"}, "notes": ["A carrier's mass is the harmonic mean over directions.", "The distance to the next band is the least at one k-point, among the states within 0.1 eV of the edge.", "The moments are held in their order, which a real crystal may have lost at 300 K. Another order, even of nearly the same energy, can halve or double a heavy mass.", "Values are capped at 50 mₑ. A heavier mass is only rough, and the interpolation's noise can make it far too light.", "These masses can depend strongly on the U, and with the same U two codes differed by a quarter in one of our tests. Real carriers in such a crystal may hop as small polarons, which are left out.", "The remaining notes are on the crystal's structure and ground state.", "The gap in r²SCAN+U may be too narrow, but a U on Mo or W can also open a gap in a crystal that is really a metal.", "r²SCAN+U can choose the wrong magnetic order, or give one to a crystal that really has none."], "caution": "Some of these results are doubtful; see the notes after them.", "structure": {"cell": {"a": 5.167, "b": 5.759, "c": 7.118, "alpha": 73.95, "beta": 73.97, "gamma": 89.83}, "sites": [["K", "2i", 0.2215, 0.7118, 0.56], ["Mo", "1a", 0, 0, 0], ["Mo", "1e", 0.5, 0.5, 0], ["F", "2i", 0.0031, 0.061, 0.706], ["F", "2i", 0.1923, 0.3459, 0.9238], ["F", "2i", 0.3029, 0.4482, 0.3004], ["F", "2i", 0.3598, 0.8407, 0.907]], "relaxed_in": "r²SCAN+U (U = 2.7 eV on Mo)", "starting_structure": "a calculated one from the Alexandria database"}, "values": {"electron_mass_mₑ": 1.7, "electron_masses_by_direction_mₑ": {"at 5° from [110]": 0.98, "at 11° from [1−10]": 1.4, "normal to the ab plane": "over 50"}, "electron_density_of_states_mass_mₑ": 3.5, "effective_density_of_conduction_states_at_300_K_per_cm3": 1.7e+20, "distance_to_the_next_conduction_band_of_its_spin_eV": 0.34, "hole_mass_mₑ": 5.9, "hole_masses_by_direction_mₑ": {"along [110]": 2.0, "at 6° from [1−10]": "over 50", "normal to the ab plane": "over 50"}, "hole_density_of_states_mass_mₑ": 12, "effective_density_of_valence_states_at_300_K_per_cm3": 1e+21, "distance_to_the_next_valence_band_of_its_spin_eV": 0.11}, "ground_state": {"method": "r²SCAN+U", "program": "dft", "energy_above_hull_meV_per_atom": 15, "magnetic_order": "antiferromagnetic"}, "notes_on_the_results": {"notes": ["Electrons: 0.98 mₑ at 5° from [110], 1.39 at 11° from [1−10] and 1500 normal to the ab plane, with a harmonic mean of 1.72. Their density-of-states mass, with all bands and valleys, is 3.53 mₑ. At the edge's own wavevector, the next band of its spin lies 0.45 eV higher. Among the states within 0.1 eV of the edge, that vertical distance falls to about 0.34 eV.", "Holes: 1.99 mₑ along [110], 540 at 6° from [1−10] and 990 normal to the ab plane, with a harmonic mean of 5.92. Their density-of-states mass, with all bands and valleys, is 11.6 mₑ. At the edge's own wavevector, the next band of its spin lies 0.20 eV lower. Among the states within 0.1 eV of the edge, that vertical distance falls to about 0.11 eV.", "The magnetic cell is twice as large as the crystal's primitive cell. That folds the bands, so the next band can be the same one, brought from another wavevector.", "The remaining notes are on the crystal's structure and ground state.", "The crystal lies 15 meV per atom above another structure of this formula, one from our own calculations in space group Cmcm."], "on_the_method": {"known_error": "We have no test on magnets or on bands as narrow as its holes', whose masses depend strongly on the functional and the U, and whose real carriers often hop as small polarons."}}, "run_times": {"this_property": ["r²SCAN+U single point with band energies, 5 runs (24 atoms, 120 k-points, spin-polarised): from 55 s (bands at 76 k-points) to 1.9 min (bands at 266 k-points) on 16 vCPUs, summing to 7.2 min.", "BoltzTraP2, band interpolation and Boltzmann transport (24 atoms, 12 bands, 603 irreducible k-points): 11 s on 4 vCPUs (AMD EPYC).", "Together these used 1.9 vCPU-hours."]}}